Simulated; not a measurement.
{"formula": "ZrPd7Sb2", "space_group": "I4/mmm", "property": "electric field gradients and quadrupole couplings", "method": {"name": "r²SCAN", "program": "our DFT code", "known_error": "In our tests on 74 crystals, 83 quadrupole couplings of various elements lay typically 10% from the measured ones, and within 25% four times in five, though small ones can be far off."}, "notes": ["The gradients are for atoms at rest. Vzz is the tensor's principal value of largest size. A coupling is the size of eQVzz/h, for the isotope's tabulated quadrupole moment Q (Stone, IAEA, INDC(NDS)-0833, 2021). A site's number counts its element's sites in the structure's order.", "Spin–orbit coupling is left out, which can move the gradients at and beside Sb. In our tests it moved some heavy elements' by next to nothing, and Bi's in Bi₂Se₃ by over half."], "caution": "Some of these results are doubtful; see the notes after them.", "structure": {"cell": {"a": 4.02, "c": 22.257}, "sites": [["Zr", "2a", 0, 0, 0], ["Pd", "2b", 0, 0, 0.5], ["Pd", "4d", 0, 0.5, 0.25], ["Pd", "8g", 0, 0.5, 0.0888], ["Sb", "4e", 0, 0, 0.3309]], "relaxed_in": "r²SCAN", "starting_structure": "a calculated one from the Alexandria database"}, "values": {"sites": {"Zr": {"Vzz_1e21_V_per_m2": -0.92, "asymmetry": 0.0, "isotope": "91Zr", "quadrupole_coupling_size_MHz": 3.9, "highest_NQR_line_MHz": 1.17}, "Pd1": {"Vzz_1e21_V_per_m2": -8.44, "asymmetry": 0.0, "isotope": "105Pd", "quadrupole_coupling_size_MHz": 135, "highest_NQR_line_MHz": 40.4}, "Pd2": {"Vzz_1e21_V_per_m2": 4.45, "asymmetry": 0.0, "isotope": "105Pd", "quadrupole_coupling_size_MHz": 71.0, "highest_NQR_line_MHz": 21.3}, "Pd3": {"Vzz_1e21_V_per_m2": 3.44, "asymmetry": 0.99, "isotope": "105Pd", "quadrupole_coupling_size_MHz": 54.9, "highest_NQR_line_MHz": 14.6}, "Sb": {"Vzz_1e21_V_per_m2": -5.31, "asymmetry": 0.0, "Vzz_axis": "along c", "isotope": "121Sb", "quadrupole_coupling_size_MHz": 69.8, "highest_NQR_line_MHz": 20.9}}}, "ground_state": {"method": "r²SCAN", "program": "our DFT code", "energy_above_hull_meV_per_atom": 32, "magnetic_order": "none"}, "notes_on_the_results": {"notes": ["By Löwdin's projections, Sb's p orbital along the axis of Vzz holds 1.16 electrons, and the two across it 1.12 each on average. These counts move charge from anions to cations, so they compare only between sites with like neighbours, and to about 0.03 electron. In our tests an imbalance of under 0.2 electron followed the gradient poorly.", "The gradient at Pd1, Pd2 and Pd3 is what is left of large parts that cancel. In our repeats of gradients over 0.3 × 10²¹ V/m² that passed our other checks, our DFT code's and VASP's sizes differed by over a quarter at 3 of 36 sites of Pd and 12 of 55 of Pt.", "At Zr, Pd1, Pd2 and Pd3, a coarser mesh of k-points may change the gradient by up to a quarter, or by 0.04 × 10²¹ V/m² where it is small.", "Where the asymmetry is near 1, Vzz's sign and axis say little."]}, "run_times": {"this_property": ["Our DFT code, r²SCAN single point with electric field gradients (10 atoms, 2,304 k-points): 18 s on 16 vCPUs (AMD EPYC).", "Our DFT code, r²SCAN single point with electric field gradients (10 atoms, 1,024 k-points): 31 s on 4 vCPUs (AMD EPYC).", "Our DFT code, r²SCAN single point (10 atoms, 576 k-points): 27 s on 4 vCPUs (AMD EPYC).", "Together these used 8.7 vCPU-minutes."]}}